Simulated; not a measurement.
{"formula": "NdYS3", "space_group": "Pnma", "property": "refractive index and optical absorption", "method": {"name": "r²SCAN by independent particles, moved to HSE06's gap, without excitons, local fields, phonons or spin–orbit coupling", "program": "our DFT code", "known_error": "We have no test with 4f electrons held in the core, and in our tests on 54 other crystals with direct gaps over 1.2 eV, it missed the refractive index measured below the gap by 3% on average."}, "notes": ["The 4f electrons of Nd are held in the core, so every transition from or to them is missing, and the real crystal can absorb light below these onsets.", "The onsets share the error of HSE06's gap. In our tests on six semiconductors with 4f electrons in the core, HSE06's gap was narrower than the measured one, mostly an edge of absorption, by 0.35 eV on average and by up to 0.6.", "The remaining notes are on the crystal's structure and ground state.", "Nd is calculated as trivalent, with its 4f electrons held in the core, so their moment and levels are left out. Its PAW file is pslibrary's, regenerated with an added f projector that was set by agreement with VASP."], "caution": "Some of these results are doubtful; see the notes after them.", "values": {"refractive_index_at_long_wavelengths": 2.62, "electronic_permittivity": 6.86, "refractive_index_at_589_nm": 2.83, "refractive_index_at_589_nm_by_polarisation": {"along a": 2.82, "along b": 2.84, "along c": 2.85}, "birefringence_at_long_wavelengths": 0.04, "birefringence_at_589_nm": 0.033, "abbe_number": null, "onset_of_direct_absorption_at_1_per_μm_eV": 2.06, "onset_above_band_gap_eV": 0.52, "onset_of_direct_absorption_at_10_per_μm_eV": 3.06, "direct_absorption_at_589_nm_per_μm": 1.0, "efficiency_of_an_ideal_solar_cell_0.5_μm_thick_by_direct_absorption_percent": 12.7}, "structure": {"cell": {"a": 7.417, "b": 3.989, "c": 15.397}, "sites": [["Nd", "4c", 0.1431, 0.25, 0.2013], ["Y", "4c", 0.2692, 0.25, 0.9568], ["S", "4c", 0.0119, 0.25, 0.3947], ["S", "4c", 0.1494, 0.25, 0.7843], ["S", "4c", 0.3742, 0.25, 0.5625]], "relaxed_in": "r²SCAN", "starting_structure": "a calculated one from the Alexandria database"}, "ground_state": {"method": "r²SCAN", "program": "our DFT code", "energy_above_hull_meV_per_atom": 1, "magnetic_order_without_4f_moments": "none"}, "notes_on_the_results": {"notes": ["Every transition is moved up by 0.45 eV, which makes the least direct gap 1.53 eV, as in HSE06. That is also its band gap.", "The transition across r²SCAN's least direct gap, at Γ, is forbidden or nearly so: its Kane energy 2|p|²/m is under 0.01 eV. The first transition at that point whose mean Kane energy is 1 eV or more lies 0.92 eV higher.", "Direct absorption that is under 1 per μm, but can still matter in a thick piece, begins at the least direct gap of 1.53 eV.", "Some polarisation reaches 1 per μm at 1.99 eV, and at 2.58 eV all of them do, a spread of 0.59 eV. By axis, it is first reached at 2.08 eV along a, 2.58 eV along b and 1.99 eV along c. In between, the strongest absorption falls back to 1.5 per μm, at 2.33 eV.", "Up to 9 eV, the mean ε₂, smoothed by 0.1 eV, has a peak of 11 at 5.9 eV.", "Light of 589 nm lies above the direct gap, so the index there is the real part of a complex one, which we haven't tested and which can change fast with the wavelength. The mean index rises by 0.1745 from 656 to 486 nm, for an Abbe number of 10.5, which doesn't count, since the crystal absorbs at or near those wavelengths.", "Sunlight (AM1.5G) offers 27.8 mA/cm² above the band gap of 1.53 eV, of which a film 500 nm thick on a mirror, with no reflection at its front, absorbs 11.4. With only the radiative loss of a perfect absorber with that gap, a film's efficiency would be 12.7%.", "The remaining notes are on the crystal's structure and ground state.", "At its size, the gap in r²SCAN is typically 20 to 40% too narrow, by our tests, and can be under half the real one."]}, "run_times": {"this_property": ["Our DFT code, HSE06 single point with band energies (20 atoms, 32 k-points, bands at 2 k-points): 1.9 min on 32 vCPUs (Intel Xeon).", "Our DFT code, r²SCAN single point with independent-particle optics (20 atoms, 36 k-points, 18-point k-mesh for the optics, 205 bands, k·p interpolation between the k-points): 1.9 min on 4 vCPUs (Intel Xeon).", "Our DFT code, r²SCAN single point with independent-particle optics (20 atoms, 36 k-points, 1 k-point for the optics, 70 empty bands): 39 s on 4 vCPUs (Intel Xeon).", "Together these used 72 vCPU-minutes."]}}